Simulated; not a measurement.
{"formula": "Zn3In5", "space_group": "Cmmm", "property": "relaxed structure and formation energy", "method": {"name": "r²SCAN", "program": "dft", "known_error": "On alloys and other crystals with few anions or none in our tests, it missed measured formation enthalpies by 0.05 eV per atom and volumes by 1.5% on average. Its competing phases and elements may have used any of our builds. Put on one zero, their energies agreed within 0.13 meV per atom in nine of ten, but about one magnetic run in fifty ended in another state."}, "notes": ["The hull is built from a list of measured and predicted phases of these elements, in the same method. Most of those were relaxed by a learned potential and then loosely by DFT, which in a few left the potential's cell as it was.", "The states at the Fermi level are averaged over about 0.1 eV.", "A label such as Zn1 counts that element's sites, in the structure's order.", "The formation energy is relative to hcp Zn and tetragonal In.", "Our list of phases has no other structure of this formula, so none was compared."], "caution": "Some of these results are doubtful; see the notes after them.", "structure": {"cell": {"a": 8.484, "b": 9.785, "c": 4.227}, "sites": [["Zn", "2a", 0, 0, 0], ["Zn", "4j", 0, 0.2147, 0.5], ["In", "2b", 0.5, 0, 0], ["In", "4e", 0.25, 0.25, 0], ["In", "4h", 0.2394, 0, 0.5]], "relaxed_in": "r²SCAN", "before_relaxation": {"source": "a calculated one from the Alexandria database", "space_group": "Cmmm", "cell": {"a": 8.883, "b": 9.013, "c": 4.591}, "sites": [["Zn", "2a", 0, 0, 0], ["Zn", "4j", 0, 0.2588, 0.5], ["In", "2b", 0.5, 0, 0], ["In", "4e", 0.25, 0.25, 0], ["In", "4h", 0.2207, 0, 0.5]]}}, "values": {"formation_energy_eV_per_atom": 0.12, "energy_above_hull_meV_per_atom": 130, "cohesive_energy_eV_per_atom": 1.93, "band_gap_eV": 0.0, "states_at_fermi_level_per_eV_per_atom": 0.37, "unenhanced_sommerfeld_coefficient_mJ_per_K2_per_mol_of_atoms": 0.86, "density_g_per_cm3": 7.29, "volume_Å3_per_atom": 21.93, "magnetic_order": "none", "dimensions_of_bonding": 3, "is_polar": false, "nearest_neighbours_Å": {"Zn–In": 2.92, "In–In": 3.06}, "neighbours": {"Zn1": "8 In (4 at 2.93 and 4 at 3.24 Å) and 4 Zn at 2.98 Å [cuboctahedron]", "Zn2": "10 In (6 at 2.92 to 3.01 and 4 at 3.50 to 3.56 Å) and 2 Zn at 2.98 Å [cuboctahedron]", "In1": "8 In (4 at 3.06 and 4 at 3.24 Å) and 4 Zn at 3.50 Å [distorted cuboctahedron]", "In2": "6 Zn (4 at 3.01 and 2 at 3.24 Å) and 6 In (4 at 3.23 and 2 at 3.24 Å) [cuboctahedron]", "In3": "4 Zn (2 at 2.92 and 2 at 2.93 Å) and 6 In (2 at 3.06 and 4 at 3.23 Å)"}, "lowest_mixture_of_other_formulas": [{"formula": "ZnIn2", "space_group": "Fm-3m", "share_of_atoms": 0.938, "formation_energy_eV_per_atom": -0.011, "structure_is_from": "Alexandria"}, {"formula": "Zn", "share_of_atoms": 0.062}], "energy_above_that_mixture_meV_per_atom": 130}, "notes_on_the_results": {"notes": ["DFT reaches this structure both by itself and after a learned potential has taken the relaxation's first steps. No distortion of lower symmetry was looked for, except any that an order of spins or orbitals brings, so the crystal may be unstable against one.", "The crystal's relaxation moved far from the starting structure.", "No lower state came from starting with parallel spins."]}, "run_times": {"relaxation_and_ground_state": ["The learned potential PET-MAD, first guess at the structure, which DFT may not use (8 atoms): 22 s on 4 vCPUs (AMD EPYC).", "r²SCAN single point, 10 runs (8 atoms): from 9 s (200 k-points, light settings) to 28 s (512 k-points) on 4 vCPUs (Intel Xeon), summing to 2.9 min.", "r²SCAN relaxation, 4 runs (8 atoms): from 13 s (216 k-points, 12 steps) to 63 s (512 k-points, 20 steps) on 16 vCPUs (Intel Xeon), summing to 2.2 min.", "r²SCAN relaxation (8 atoms, 72 k-points, 5 steps): 14 s on 4 vCPUs (Intel Xeon).", "r²SCAN single point with band energies (8 atoms, 252 k-points, bands at 216 k-points): 12 s on 16 vCPUs (Intel Xeon).", "Together these used 52 vCPU-minutes."]}}